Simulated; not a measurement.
{"fragment": "Si2H6", "formula": "Si2H6", "covered_by": "acac*, 3 in the cell, or 1.9 a nm²", "abbreviations": {"acac": "acetylacetonate, C5H7O2"}, "face": "Ru(0001)", "about": "Part of a network of reactions for the thermal atomic layer deposition of Ru on itself. The slab was cut from the crystal at rev-vdW-DF2's lattice (a = 2.711, c = 4.276 Å), and is 6.4 Å thick, with its lowest 50% of atoms held. In rev-vdW-DF2's tests of this slab with Cl, CO and an adatom, a finer k-mesh than the energies' moved an energy of adsorption by up to 0.01 eV (0.5%), a wider cell (where the site was the same) by 0.01 eV (0.6%), and more held layers by 0.07 eV (3.3%), where the percentages are of those energies' mean size.", "method": "Plane-wave PAW DFT in our DFT code. rev-vdW-DF2 made the structures and vibrations, from starts that learned potentials proposed, and r²SCAN+rVV10, optB88-vdW and RPBE are single points on those structures. optB88-vdW is close kin to rev-vdW-DF2, so their agreement shows little. RPBE has no dispersion, so it binds large fragments too weakly, to the slab and to each other. A star marks what is adsorbed. Energies are electronic, with no zero-point energy unless they say so. PET-MAD ran with D3 dispersion. The slab is Ru100, with its lowest 50 atoms held, in a cell of 1.59 nm² by 25 Å, with a dipole correction. Its k-mesh is 2×2 shifted for structures and 3×3 shifted for energies, which are extrapolated from a Gaussian smearing of 0.2 eV. Each energy had a search for lower electronic states. rev-vdW-DF2's also tested for a magnet, and the other methods have spin only where it found one. In a bond or a structure the slab's atoms are marked (s) and the layer's (l), and z is from the slab's highest atom under the layer alone. Atoms count as bonded within 1.22 times the sum of their covalent radii plus 0.1 Å, and hollows of different stacking aren't told apart. Wavenumbers are with the slab held still, so by the reduced mass the stretch of a bond to one of its atoms is too low, by up to about half where that atom is much the lighter. The layer is held still too, so the stretch of a heavy atom's bond to one of its light atoms can be several times too low. The layer's copies are spectators, and whatever the equation names is added to them. Every structure has that same count, which stay whole on the slab but are arranged anew, and its energy is taken against the layer alone, as its own search arranged it, which needn't be the lowest way. What is added can squeeze the spectators into the rest of a small cell, which can cost more than on a wide face at this coverage. Only a metal atom that is added, bare or in a complex, may bond to spectators, and not if one of its ligands is their like. Any other bond to one counts as another species, and so as another step. Whether such a layer would form, or last at a process's temperature, isn't tested here.", "the_layer_alone_in_rev-vdW-DF2": {"copies_by_their_bonds": {"C to 1 Ru (×2); C to 2 Ru; O to 2 Ru (×2)": 3}}, "known_errors": ["Against 9 binding energies of H, O and small molecules on Ru, Rh and Ir, derived from measurements, the mean absolute error was 0.33 eV (29% of the mean size) in rev-vdW-DF2, 0.49 (43%) in r²SCAN+rVV10, 0.33 (29%) in optB88-vdW and 0.29 (25%) in RPBE. In rev-vdW-DF2, all of them were too strong. RPBE's error is mostly that of NH₃ and two alkanes, which it binds too weakly or not at all. In rev-vdW-DF2, 7 differences between them of over 0.2 eV (0.61 on average) were 25% off, and 100% had the right sign. So rev-vdW-DF2 missed our pass mark (0.2 eV and 25%, with differences under 50% off and 85% right in sign). Trends between faces are barely tested. No measured case had a halogen, a precursor or a large ligand, or was on Mo or a compound.", "That check is of clean faces. Among spectators only two values were checked, water's binding among O on Ru and CO's barrier to burning among O on Rh (with 0.44 of a layer, against the measured 0.5), and the mean absolute error was 0.18 eV (20% of the mean size) in rev-vdW-DF2, 0.33 (37%) in r²SCAN+rVV10, 0.18 (21%) in optB88-vdW and 0.27 (30%) in RPBE. These are too few for a pass.", "A lower arrangement may exist. A fragment that is no step's reactant has seldom had such a start.", "Of 161 random states and tops on covered faces, a search twice as long from another seed found one lower by over 0.1 eV for 29 (18%), by 1.12 eV at most, and only a higher one for 25. It found one for 1 of the 2 that had none.", "In 14 random cases with no spin in the narrower cells, VASP's r²SCAN+rVV10 gave the saddles' heights over their two ends within 0.008 eV of this program's on average (1.0% of their mean size), and 0.04 eV at worst."], "search": "The learned potential PET-MAD relaxed 56 starts, and then 32 changes to the lowest. The starts brought the free molecule down onto the layer or into a hole in it, so a lower form may lie behind a barrier. Some were set aside, as it broke up (32 starts). Another learned potential relaxed the lowest again. DFT relaxed 4 of the proposed structures.", "reaction": "Si2H6(g) → Si2H6*", "its_energy_eV": {"covered": {"rev-vdW-DF2": -4.64, "r²SCAN+rVV10": -5.37, "optB88-vdW": -4.31, "RPBE": -3.16, "range": "2.21 eV, 51% of their mean size (1.06 eV without RPBE)", "signs": "agree"}}, "entrance": "PET-MAD pressed the molecule through the layer onto the slab and lifted it off in several ways, and DFT relaxed only the highest point of the lowest one or two, with the height of its centre held and springs that keep its bonds from stretching far, which can raise it. A point whose layer then moved by over 0.8 Å is passed over, so the easiest way in may be lower. It lay 5.9 Å from the slab, and at -0.03 eV against the free molecule in rev-vdW-DF2. So no clear barrier over the gas was seen, but the potential may hide one further in. The layer moved by up to 0.7 Å in that relaxation, so a point further in may lie higher.", "in_rev-vdW-DF2": {"bonded": "Si to 3 Ru (×2); H to 1 Ru (×4)", "bonds_to_the_slab_Å": {"Si1–Ru(s)": [2.34, 2.34, 2.43], "H2–Ru(s)": [1.71], "H4–Ru(s)": [1.69], "Si5–Ru(s)": [2.34, 2.35, 2.4], "H6–Ru(s)": [1.69], "H8–Ru(s)": [1.68]}, "own_bonds_Å": {"Si1–H2": 1.77, "Si1–H3": 1.5, "Si1–H4": 1.83, "Si1–Si5": 2.89, "Si5–H6": 1.86, "Si5–H7": 1.5, "Si5–H8": 1.83}, "bader_charge_e": 0.51, "bader_charges_e": {"Si1": 1.54, "H2": -0.39, "H3": -0.63, "H4": -0.28, "Si5": 1.48, "H6": -0.3, "H7": -0.63, "H8": -0.28}, "work_function_eV": {"the_layer_alone": 4.08, "with_it": 3.93}, "wavenumbers_cm-1": "188 197 221 273 344 359 374 377 399 449 504 551 564 569 704 756 765 909 1697 1711 1734 1808 2103 2113", "to_the_nearest_spectators_Å": ["H2–H(l) 2.14", "Si1–O(l) 3.35", "Si5–O(l) 3.38"], "structure_Å": "Si1 0.00 0.00 1.68; H2 1.59 -0.78 1.64; H3 0.00 0.03 3.17; H4 0.18 1.82 1.57; Si5 -1.39 -2.53 1.66; H6 0.19 -3.51 1.63; H7 -1.41 -2.56 3.15; H8 -2.95 -3.47 1.56; Ru(s) -1.37 -0.87 -0.01; Ru(s) 1.45 -0.90 -0.06; Ru(s) 0.04 1.54 -0.09; Ru(s) -2.77 -3.26 -0.09; Ru(s) 0.11 -3.29 -0.05; H(l) 2.82 -1.39 3.28; O(l) -3.01 1.41 2.05; O(l) -1.43 -5.90 1.94"}, "notes": ["On the clean face it relaxed to SiH2* + SiH* + 3 H*.", "Some of the clean face's values are from a cell of another width."], "doubts": ["Some of these results are doubtful; see the notes after them."], "notes_on_the_results": {"doubts": ["On PET-MAD 32 of 56 starts of Si2H6* broke up, so it may split where it reaches the slab, as most of those starts put it in a ready hole in the layer. Its state is only the lowest that stayed whole."]}, "run_times": ["a search for a fragment's layers with the learned potential PET-MAD (226 atoms): 8,138 s on 16 vCPUs (AMD EPYC).", "anneals by molecular dynamics, and relaxations with a learned potential, and not DFT (142 atoms): 126 s on one shared H100.", "relaxations with a learned potential, and not DFT, 2 runs (142 to 150 atoms): 2 to 3 s each on one shared H100.", "rev-vdW-DF2 relaxation of a slab in our DFT code, 8 runs (142 to 150 atoms): 191 to 1,021 s each on 16 vCPUs (AMD EPYC, Intel Xeon).", "rev-vdW-DF2 single point on a slab in our DFT code, with a search for lower electronic states, 5 runs (142 to 150 atoms): 81 to 3,549 s each on 16 vCPUs (AMD EPYC, Intel Xeon).", "a search for a fragment's poses with the learned potential PET-MAD (108 atoms): 309 s on 16 vCPUs (AMD EPYC).", "a search for a fragment's poses among spectators with the learned potential PET-MAD (150 atoms): 1,727 s on 16 vCPUs (AMD EPYC).", "r²SCAN+rVV10 single point on a slab in our DFT code, with a search for lower electronic states, 4 runs (142 to 150 atoms): 417 to 2,019 s each on 16 vCPUs (AMD EPYC, Intel Xeon).", "optB88-vdW single point on a slab in our DFT code, with a search for lower electronic states, 4 runs (142 to 150 atoms): 172 to 238 s each on 16 vCPUs (AMD EPYC).", "RPBE single point on a slab in our DFT code, with a search for lower electronic states, 4 runs (142 to 150 atoms): 109 to 161 s each on 16 vCPUs (AMD EPYC).", "rev-vdW-DF2 force constants of an adsorbate by finite differences in our DFT code, 2 runs (150 atoms): 1,109 to 1,809 s each on 16 vCPUs (AMD EPYC, Intel Xeon).", "rev-vdW-DF2 relaxation with a molecule's height held in our DFT code, with the learned potential PET-MAD choosing the steps, 2 runs (150 atoms): 360 to 458 s each on 16 vCPUs (AMD EPYC).", "a run of our DFT code that needed more memory, 2 runs (142 to 150 atoms): 362 to 713 s each on 16 vCPUs (AMD EPYC, Intel Xeon).", "rev-vdW-DF2 single point on a slab in our DFT code, with a search for lower electronic states, 2 runs (142 to 150 atoms): 543 to 644 s each on 32 vCPUs (AMD EPYC)."]}